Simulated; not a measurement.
{"formula": "Y2FeSi2", "space_group": "C2/m", "property": "band gap", "method": {"name": "HSE06, without phonons or spin–orbit coupling", "program": "dft", "known_error": "In our tests HSE06 closed several narrow gaps, of up to 0.3 eV, and an optical one of 0.75 eV. A zero can also be false where the real crystal has a lower symmetry."}, "notes": ["The remaining notes are on the crystal's structure and ground state.", "r²SCAN puts the magnetic metals Cr, Fe and Co too low in energy beside many of their compounds, so one that has been made can seem unstable, most of all where that element is among its competing phases.", "r²SCAN can give a metal moments that are too large, or that the real one lacks, and can choose the wrong order."], "caution": "The crystal's structure or ground state is in some doubt; see the notes after the results.", "values": {"band_gap_eV": 0.0}, "structure": {"cell": {"a": 10.553, "b": 4.173, "c": 10.062, "beta": 118.56}, "sites": [["Y", "4i", 0.0016, 0, 0.3275], ["Y", "4i", 0.1886, 0, 0.1076], ["Fe", "4i", 0.2742, 0, 0.6321], ["Si", "4i", 0.3498, 0, 0.4358], ["Si", "4i", 0.4944, 0, 0.1207]], "relaxed_in": "r²SCAN", "starting_structure": "a calculated one from the Materials Project"}, "ground_state": {"method": "r²SCAN", "program": "dft", "energy_above_hull_meV_per_atom": 23, "band_gap_eV": 0.0, "magnetic_order": "antiferromagnetic"}, "notes_on_the_results": {"notes": ["The remaining notes are on the crystal's structure and ground state.", "In its magnetic order, a distortion shifts atoms by up to 0.03 Å, which is averaged out in the structure that is given."]}, "run_times": {"this_property": ["HSE06 single point with band energies (20 atoms, 48 k-points, bands at 10 k-points, spin-polarised): 82 s on 32 vCPUs (AMD EPYC).", "HSE06 single point (20 atoms, 48 k-points, spin-polarised): 58 s on 32 vCPUs (AMD EPYC).", "Together these used 75 vCPU-minutes."]}}